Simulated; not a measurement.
{"formula": "ZnV0.5Al1.5O4", "space_group": "I4_1/amd", "property": "random alloy", "of": {"alloy": "Zn(V1-xAlx)2O4", "x": 0.75}, "method": {"name": "r²SCAN+U (U = 1 eV on V) on a special quasirandom cell of 56 atoms, at 0 K and without the entropy of mixing; the gap is HSE06's without spin–orbit coupling, from that cell's highest filled level to its lowest empty one", "program": "The DFT code, and icet 4.0 for the arrangement", "known_error": "In our tests on seven magnetic oxides of Ti or V, HSE06's gap was 0.9 to 2.2 eV wider than the measured one."}, "notes": ["The gap is that of one small arrangement, whose outermost levels may lie on a few atoms, so it can differ in a larger cell.", "r²SCAN+U can choose the wrong magnetic order for an end member, or give one to a crystal that really has none.", "The cell holds only 4 V atoms, so it is a rough stand-in for a random alloy.", "The distances are means over each shared site's 6 nearest atoms.", "The formation energy is relative to hcp Zn, fcc Al, V's fitted energy and O₂'s fitted energy."], "structure": {"origin_choice": 2, "cell": {"a": 5.787, "c": 8.14}, "sites": [["Zn", "4a", 0, 0.75, 0.125], [{"V": 0.25, "Al": 0.75}, "8d", 0, 0, 0.5], ["O", "16h", 0, 0.027, 0.263]], "relaxed_in": "r²SCAN+U", "starting_structure": "one between the relaxed ZnV2O4 and ZnAl2O4, both begun in the structure of ZnV2O4, which is a measured one from the Crystallography Open Database"}, "values": {"band_gap_eV": 3.09, "mixing_energy_meV_per_atom": 11.8, "interaction_parameter_eV_per_shared_site": 0.22, "formation_energy_eV_per_atom": -2.809, "net_spin_moment_μB_per_atom": null, "mean_sizes_of_spin_moments_in_atomic_spheres_μB": {"V": 1.53}, "density_g_per_cm3": 4.76, "volume_Å3_per_atom": 9.74, "volume_above_vegards_law_percent": 0.3, "mean_nearest_neighbour_distances_Å": {"V–O": 2.01, "Al–O": 1.92}}, "ground_state": {"method": "r²SCAN+U", "program": "dft", "energy_above_hull_meV_per_atom": 12}, "notes_on_the_results": {"notes": ["The cell's spins were started in the antiferromagnetic order that was found for ZnV2O4, with its ions' orbitals filled as in the end members. No other start was tried, so a lower state may exist, and a real alloy's spins may be disordered. The mixing energy is taken from each end member's own lowest state, which for ZnAl2O4 has no moments.", "The cell's net moment of 0.07 μB per atom doesn't count as a value, since it depends on how this one arrangement shares the atoms between the two directions of spin.", "The structure is the supercell's average, in ZnV2O4's symmetry, and the atoms lie up to 0.12 Å from its sites. A learned potential took the relaxation's first steps, and DFT finished it."]}, "run_times": {"this_property": ["r²SCAN+U single point (14 atoms, 4×4×4 k-mesh, spin-polarised): 6 s on 4 vCPUs (AMD EPYC 9R45).", "r²SCAN+U search for the lowest filling of the orbitals, 3 runs (spin-polarised, light settings): from 15 s (28 atoms, 8 k-points) to 2.3 min (14 atoms, 16 k-points) on 4 vCPUs (Intel Xeon), summing to 4.6 min.", "r²SCAN+U single point, 15 runs: from 5 s (14 atoms, 4×4×4 k-mesh, light settings) to 64 s (14 atoms, 4×4×4 k-mesh, spin-polarised) on 4 vCPUs, summing to 6.3 min.", "r²SCAN+U single point (28 atoms, 32 k-points, spin-polarised, light settings): 12 s on 16 vCPUs (AMD EPYC).", "r²SCAN+U relaxation, 3 runs (14 atoms, 5×5×5 k-mesh, spin-polarised): from 17 s (3 steps) to 49 s (10 steps) on 4 vCPUs (Intel Xeon), summing to 1.8 min.", "r²SCAN+U relaxation, 2 runs (spin-polarised, 2 steps): 4 s (14 atoms, 288 k-points) and 4 s (28 atoms, 150 k-points) on one H100 GPU.", "r²SCAN+U relaxation (28 atoms, 36 k-points, spin-polarised, 9 steps): 30 s on 16 vCPUs (Intel Xeon).", "r²SCAN+U single point with band energies, 3 runs (28 atoms, 150 k-points, spin-polarised): from 41 s (bands at 10 k-points) to 87 s (bands at 54 k-points) on 4 vCPUs (AMD EPYC 9R45), summing to 2.9 min.", "The learned potential PET-MAD, first guess at the structure, which DFT may not use (28 atoms): 21 s on 4 vCPUs (AMD EPYC).", "r²SCAN single point, 4 runs: from 7 s (14 atoms, 7×7×7 k-mesh) to 26 s (28 atoms, 36 k-points, spin-polarised) on 4 vCPUs (AMD EPYC), summing to 66 s.", "r²SCAN relaxation, 3 runs (28 atoms, 36 k-points): from 7 s (2 steps) to 11 s (6 steps) on 16 vCPUs (AMD EPYC), summing to 28 s.", "r²SCAN single point with band energies, 2 runs (14 atoms, 7×7×7 k-mesh): 6 s (bands at 2 k-points) and 7 s (bands at 32 k-points) on 4 vCPUs (AMD EPYC).", "The learned potential PET-OMat, relaxations of the shaken end members, with the choice of their supercell (56 atoms): 42 s on 4 vCPUs (AMD EPYC).", "icet and the learned potential PET-OMat, search for a special quasirandom structure, and its relaxation to start DFT from (56 atoms): 45 s on 4 vCPUs (AMD EPYC).", "r²SCAN+U relaxation, 2 runs (56 atoms, spin-polarised): 4.3 min (3×3×3 k-mesh, 6 steps) and 23 min (96 k-points, 10 steps) on 16 vCPUs (AMD EPYC).", "r²SCAN+U single point (56 atoms, 96 k-points, spin-polarised): 7.7 min on 16 vCPUs (AMD EPYC).", "r²SCAN+U single point with band energies, 2 runs (56 atoms, 96 k-points, spin-polarised): 6.7 min (bands at 40 k-points) and 9.9 min (bands at 97 k-points) on 16 vCPUs (AMD EPYC).", "HSE06 single point with band energies (56 atoms, 18 k-points, bands at 2 k-points, spin-polarised): 4.0 min on 32 vCPUs (AMD EPYC).", "Together these used 17 vCPU-hours and 8 s of an H100.", "Its runs, timed or not, include those on its pure end members."]}}